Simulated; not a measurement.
{"step": "C2H2* → CHC* + H*", "face": "Mo(321)", "about": "Part of a network of reactions for the thermal atomic layer deposition of Mo on itself. The slab was cut from the crystal at rev-vdW-DF2's lattice (a = 3.149 Å), and is 8.2 Å thick, with its lowest 45% of atoms held. It has narrow (110) terraces, between close-packed steps. In rev-vdW-DF2's tests of this slab with Cl, CO and an adatom, a finer k-mesh than the energies' moved an energy of adsorption by up to 0.02 eV (0.9%), a wider cell (where the site was the same) by 0.010 eV (0.5%), and more held layers by 0.007 eV (0.4%), where the percentages are of those energies' mean size.", "method": "Plane-wave PAW DFT in our DFT code. rev-vdW-DF2 made the structures and vibrations, from starts that learned potentials proposed, and r²SCAN+rVV10, optB88-vdW and RPBE are single points on those structures. optB88-vdW is close kin to rev-vdW-DF2, so their agreement shows little, and RPBE has no dispersion, so it binds large fragments too weakly. A star marks what is adsorbed. Each fragment is alone in its cell on a clean face, where a film that grows is crowded and rough. Energies are electronic, with no zero-point energy unless they say so. The slab is Mo66, with its lowest 30 atoms held, in a cell of 1.11 nm² by 25 Å, with a dipole correction. Its k-mesh is 2×2 shifted for structures and 3×3 for energies, which are extrapolated from a Gaussian smearing of 0.2 eV. Each energy had a search for lower electronic states. rev-vdW-DF2's also tested for a magnet, and the other methods have spin only where it found one. Wavenumbers are with the slab held still, so by the reduced mass the stretch of a bond to one of its atoms is too low, by up to about half where that atom is much the lighter. Reactants and products are each at their lowest found, and apart, from runs that aren't among those timed here. Free molecules and solids were relaxed in rev-vdW-DF2 too, in cells and meshes of their own, and each method has one cutoff for them and the slab. Atoms count as bonded within 1.22 times the sum of their covalent radii plus 0.1 Å, and hollows of different stacking aren't told apart.", "search": "The learned potential PET-MAD began 18 scans and 40 guesses with the bonds half made, and refined the lowest, which it also tried at 24 other places. Another learned potential climbed from 32 copies of the lowest tops. DFT tried 2 of the lowest paths, and a lower one may exist. Moves between sites and conformers are taken to be faster than the step. One calculator jumped between all these structures, which is the likely cause of any warning on its trajectory's energy.", "known_errors": ["Against 15 barriers of small molecules on Ru, Rh, Ir and NiAl, derived from measurements (three are those of functionals that match molecular beams, one of them RPBE), the mean absolute error was 0.41 eV (46% of the mean size) in rev-vdW-DF2, 0.50 (55%) in r²SCAN+rVV10, 0.35 (39%) in optB88-vdW and 0.16 (18%) in RPBE. On average rev-vdW-DF2 put the 7 from the gas 0.56 eV (77%) too low, the 5 splittings on the surface 0.29 eV (31%) too low and the 3 recombinations 0.28 eV (22%) too high. In rev-vdW-DF2, 29 differences between them of over 0.2 eV (0.87 on average) were 58% off, and 86% had the right sign. So rev-vdW-DF2 missed our pass mark (0.2 eV and 25%, with differences under 50% off and 85% right in sign). RPBE met it. Trends between faces are barely tested. No measured case had a halogen, a precursor or a large ligand, or was on Mo or a silicide.", "A random 162 steps were searched again on PET-MAD alone, about three times as hard and from another seed. In rev-vdW-DF2 its top was over 0.1 eV lower (about 14% of a typical barrier) in 24, and that much higher in 11. Only 10 of the lower ones were converged saddles that lead to the products, and those were at most 0.5 eV lower.", "As a test of the program alone, VASP made r²SCAN+rVV10 single points on the same structures for 1099 steps of smaller fragments without spin. Its barriers differed from our DFT code's by a mean 0.004 eV (0.6% of their mean size), and by at most 0.03."], "outcome": "The top is a saddle that was converged on DFT's forces, with a negative curvature along its mode. DFT relaxations from its two sides gave the structures before and after it. Those could stop at 0.05 eV/Å, so either may be a shelf and no true minimum.", "top_above_the_reactants_eV": {"rev-vdW-DF2": 0.71, "r²SCAN+rVV10": 0.75, "optB88-vdW": 0.79, "RPBE": 0.89, "range": "0.18 eV, 23% of their mean size (0.08 eV without RPBE)"}, "top_above_the_free_molecule_eV": {"rev-vdW-DF2": -3.13, "r²SCAN+rVV10": -3.43, "optB88-vdW": -2.88, "RPBE": -2.27, "range": "1.16 eV, 40% of their mean size (0.55 eV without RPBE)", "signs": "agree"}, "reaction_energy_eV": {"rev-vdW-DF2": -0.31, "r²SCAN+rVV10": -0.37, "optB88-vdW": -0.28, "RPBE": -0.19, "range": "0.18 eV, 63% of their mean size (0.09 eV without RPBE)", "signs": "agree"}, "rates": {"about": "By transition-state theory, at kT/h over the highest in free energy of the top and the two sides, with no tunnelling, diffusion or count of equivalent paths. Where two fragments meet, a constant is per site, and is to be multiplied by both coverages. The adsorbate's atoms vibrate harmonically on a rigid slab, with imaginary modes and those under 50 cm⁻¹ raised to that, which understates the entropy of what is loosely bound.", "°C": [200, 300, 400], "forward": {"rev-vdW-DF2_zero_point_change_to_the_top_eV": -0.17, "rev-vdW-DF2_prefactor_over_the_top_at_300_°C_per_s": "1.5e+13", "log10_rate_constant_per_s": {"rev-vdW-DF2": [7.3, 8.4, 9.2], "r²SCAN+rVV10": [6.9, 8.1, 8.9], "optB88-vdW": [6.4, 7.7, 8.6], "RPBE": [5.4, 6.8, 7.9], "range": [1.9, 1.6, 1.3], "range_without_RPBE": [0.9, 0.7, 0.6]}}, "backward": {"rev-vdW-DF2_zero_point_change_to_the_top_eV": -0.04, "rev-vdW-DF2_prefactor_over_the_top_at_300_°C_per_s": "1.1e+13", "log10_rate_constant_per_s": {"rev-vdW-DF2": [2.6, 4.5, 5.8], "r²SCAN+rVV10": [1.6, 3.6, 5.1], "optB88-vdW": [2.1, 4.0, 5.4], "RPBE": [2.0, 4.0, 5.4], "range": [1.0, 0.9, 0.7], "range_without_RPBE": [1.0, 0.9, 0.7]}}, "from_the_gas": {"about": "Of an ideal gas that is trapped at every collision, and then either leaves or takes this step, on 15 sites a nm².", "collisions_per_site_and_s_at_10_Pa": [16000.0, 14000.0, 13000.0], "log10_chance_per_collision": {"rev-vdW-DF2": [0.0, 0.0, 0.0], "r²SCAN+rVV10": [0.0, 0.0, 0.0], "optB88-vdW": [0.0, 0.0, 0.0], "RPBE": [0.0, 0.0, 0.0], "range": [0.0, 0.0, 0.0], "range_without_RPBE": [0.0, 0.0, 0.0]}}}, "in_rev-vdW-DF2": {"apart": {"C2H2*": "C to 3 Mo (×2)", "CHC*": "C to 4 Mo; C to 3 Mo", "H*": "H to 2 Mo"}, "along_the_path": {"before": {"eV_against_the_top_on_the_structures_mesh": -0.5, "parting_C3–H4_Å": 1.14, "bonded": "C to 3 Mo; C to 4 Mo; H to 1 Mo"}, "top": {"eV_against_the_top_on_the_structures_mesh": 0.0, "parting_C3–H4_Å": 1.55, "bonded": "C to 3 Mo; C to 4 Mo; H to 1 Mo"}, "after": {"eV_against_the_top_on_the_structures_mesh": -0.83, "parting_C3–H4_Å": 2.77, "bonded": "C to 3 Mo; C to 4 Mo; H to 3 Mo"}}, "at_the_top": {"bonds_to_the_slab_Å": {"C1–Mo(s)": [2.21, 2.23, 2.33], "C3–Mo(s)": [2.14, 2.21, 2.25, 2.4], "H4–Mo(s)": [1.8]}, "own_bonds_Å": {"C1–H2": 1.11, "C1–C3": 1.43}, "bader_charge_e": -1.46, "bader_charges_e": {"C1": -0.63, "H2": 0.06, "C3": -0.73, "H4": -0.16}, "work_function_eV": {"clean": 4.45, "with_it": 4.41}, "d_band_centre_of_the_bonded_atoms_when_clean_eV": -0.19, "largest_move_of_a_slab_atom_Å": 0.11, "wavenumbers_cm-1": "1006i 226 303 374 427 452 541 685 976 1133 1638 2907", "structure_Å": "C1 0.00 0.00 0.80; H2 -0.17 0.66 1.67; C3 1.30 -0.02 0.22; H4 2.00 1.19 0.89; Mo(s) 0.00 0.61 -1.45; Mo(s) 0.07 -2.06 0.01; Mo(s) -2.09 -0.20 0.04; Mo(s) 2.06 -1.35 -1.44; Mo(s) 2.91 1.08 -0.66"}}, "notes": ["No barrier was sought between the gas and its adsorbed state."], "run_times": ["a search for a fragment's poses with the learned potential PET-MAD (70 atoms): 85 s on 16 vCPUs (AMD EPYC).", "a search for a step's saddles with the learned potential PET-MAD (70 atoms): 484 s on 16 vCPUs (AMD EPYC).", "rev-vdW-DF2 search for a saddle and its ends in our DFT code, with the learned potential PET-MAD choosing the steps (70 atoms): 1,673 s on 16 vCPUs (Intel Xeon).", "rev-vdW-DF2 relaxation of a slab in our DFT code (66 atoms): 29 s on 16 vCPUs (AMD EPYC).", "rev-vdW-DF2 single point on a slab in our DFT code, with a search for lower electronic states, 3 runs (66 to 70 atoms): 16 to 370 s each on 16 vCPUs (AMD EPYC).", "r²SCAN+rVV10 single point on a slab in our DFT code, with a search for lower electronic states, 2 runs (66 to 70 atoms): 117 to 359 s each on 16 vCPUs (AMD EPYC, Intel Xeon).", "optB88-vdW single point on a slab in our DFT code, with a search for lower electronic states, 2 runs (66 to 70 atoms): 36 to 105 s each on 16 vCPUs (AMD EPYC, Intel Xeon).", "RPBE single point on a slab in our DFT code, with a search for lower electronic states, 2 runs (66 to 70 atoms): 34 to 65 s each on 16 vCPUs (AMD EPYC).", "searches for saddles and their ends with a learned potential, and not DFT (70 atoms): 12 s on one shared H100.", "rev-vdW-DF2 force constants of an adsorbate by finite differences in our DFT code (70 atoms): 477 s on 16 vCPUs (Intel Xeon)."]}